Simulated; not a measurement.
{"series": "Loss of PH3 from MBr3(PH3) as a neutral molecule, in the gas", "what_changes": "the central atom, M", "about": "These values are gathered from the members' own records, and the series may have further members that aren't given here. A pair of members is compared in the methods that have both. The methods disagree on it if two put it in opposite orders, each by more than any stated margin, and it's otherwise too close to tell if one is within that margin. Signs are counted likewise. A percentage is null where the mean size is within the margin. Agreement between methods doesn't show that they're right.", "quantities": [{"quantity": "the reaction's enthalpy at 298 K, in kJ/mol", "methods_and_checks": ["Single points, in Gaussian bases, on PBE0-D3(BJ) structures, with shared vibrational and spin–orbit terms. CCSD(T) is in a triple-zeta basis, with MP2's correction to quadruple zeta. A member may never have been made. The check that follows covers only the members that are marked as within it. On 25 measured binding enthalpies of neutral ligands (mostly CO on transition metals, and amines and ethers on group 13), ωB97M-V is off by a mean of 13 kJ/mol (12%), and misses the marks that were set beforehand."], "members": [{"member": "BBr3(PH3)", "note": "It's within the check.", "ωB97M-V": 41.3, "PBE0-D3(BJ)": 58.2, "r²SCAN-D4": 47.2, "ωB97M(2)": 45.0, "CCSD(T)": 44.6}, {"member": "AlBr3(PH3)", "note": "It's within the check.", "ωB97M-V": 71.8, "PBE0-D3(BJ)": 84.6, "r²SCAN-D4": 78.2, "ωB97M(2)": 73.8, "CCSD(T)": 74.0}, {"member": "GaBr3(PH3)", "note": "It's within the check.", "ωB97M-V": 58.0, "PBE0-D3(BJ)": 67.8, "r²SCAN-D4": 64.2, "ωB97M(2)": 61.9, "CCSD(T)": 60.9}, {"member": "InBr3(PH3)", "note": "It's within the check.", "ωB97M-V": 59.3, "PBE0-D3(BJ)": 65.2, "r²SCAN-D4": 62.5, "ωB97M(2)": 62.5, "CCSD(T)": 60.4}], "agreement": {"margin": 4.0, "all methods": {"on_each_member's_sign": {"agree": 4, "disagree": 0}, "on_each_pair's_order": {"agree": 5, "disagree": 0, "too_close_to_tell": 1}}, "PBE0-D3(BJ) against ωB97M-V": {"on_each_member's_sign": {"agree": 4, "disagree": 0}, "on_each_pair's_order": {"agree": 5, "disagree": 0, "too_close_to_tell": 1}, "mean_difference": 11.4, "mean_absolute_difference_as_percent_of_the_mean_size": 19.7, "mean_absolute_difference_in_changes_between_members_as_percent_of_their_mean_size": 38.8}, "r²SCAN-D4 against ωB97M-V": {"on_each_member's_sign": {"agree": 4, "disagree": 0}, "on_each_pair's_order": {"agree": 5, "disagree": 0, "too_close_to_tell": 1}, "mean_difference": 5.43, "mean_absolute_difference_as_percent_of_the_mean_size": 9.4, "mean_absolute_difference_in_changes_between_members_as_percent_of_their_mean_size": 10.7}, "ωB97M(2) against ωB97M-V": {"on_each_member's_sign": {"agree": 4, "disagree": 0}, "on_each_pair's_order": {"agree": 5, "disagree": 0, "too_close_to_tell": 1}, "mean_difference": 3.2, "mean_absolute_difference_as_percent_of_the_mean_size": 5.6, "mean_absolute_difference_in_changes_between_members_as_percent_of_their_mean_size": 6.7}, "CCSD(T) against ωB97M-V": {"on_each_member's_sign": {"agree": 4, "disagree": 0}, "on_each_pair's_order": {"agree": 5, "disagree": 0, "too_close_to_tell": 1}, "mean_difference": 2.38, "mean_absolute_difference_as_percent_of_the_mean_size": 4.1, "mean_absolute_difference_in_changes_between_members_as_percent_of_their_mean_size": 7.9}}}, {"quantity": "the length of the bond that breaks, in Å", "methods_and_checks": ["Relaxed in PBE0-D3(BJ), in the DFT code. On 33 measured gas-phase bond lengths, PBE0-D3(BJ) is off by a mean of 0.009 Å (0.5%), and passes the marks that were set beforehand."], "members": [{"member": "BBr3(PH3)", "PBE0-D3(BJ)": 1.951}, {"member": "AlBr3(PH3)", "PBE0-D3(BJ)": 2.465}, {"member": "GaBr3(PH3)", "PBE0-D3(BJ)": 2.476}, {"member": "InBr3(PH3)", "PBE0-D3(BJ)": 2.71}]}]}